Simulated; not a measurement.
{"formula": "CaLa5Zn4", "space_group": "P4/mmm", "property": "electric field gradients and quadrupole couplings", "method": {"name": "r²SCAN", "program": "dft", "known_error": "These runs use the DFT code's usual PAW data, as the ground state did."}, "notes": ["The gradients are for atoms at rest. Vzz is the tensor's principal value of largest size. A coupling is the size of eQVzz/h, for the isotope's tabulated quadrupole moment Q (Stone, IAEA, INDC(NDS)-0833, 2021). A site's number counts its element's sites in the structure's order."], "caution": "Some of these results are doubtful; see the notes after them.", "structure": {"cell": {"a": 3.793, "c": 20.417}, "sites": [["Ca", "1a", 0, 0, 0], ["La", "1d", 0.5, 0.5, 0.5], ["La", "2h", 0.5, 0.5, 0.143], ["La", "2h", 0.5, 0.5, 0.3183], ["Zn", "2g", 0, 0, 0.2269], ["Zn", "2g", 0, 0, 0.409]], "relaxed_in": "r²SCAN", "starting_structure": "a calculated one from the Alexandria database"}, "values": {"sites": {"Ca": {"Vzz_1e21_V_per_m2": 0.8, "asymmetry": 0.0, "isotope": "43Ca", "quadrupole_coupling_size_MHz": 0.791, "highest_NQR_line_MHz": 0.17}, "La1": {"Vzz_1e21_V_per_m2": 2.72, "asymmetry": 0.0, "Vzz_axis": "along c", "isotope": "139La", "quadrupole_coupling_size_MHz": 13.6, "highest_NQR_line_MHz": 2.9}, "La2": {"Vzz_1e21_V_per_m2": 0.81, "asymmetry": 0.0, "Vzz_axis": "along c", "isotope": "139La", "quadrupole_coupling_size_MHz": 4.02, "highest_NQR_line_MHz": 0.861}, "La3": {"Vzz_1e21_V_per_m2": 5.15, "asymmetry": 0.0, "Vzz_axis": "along c (towards a neighbouring La)", "isotope": "139La", "quadrupole_coupling_size_MHz": 25.7, "highest_NQR_line_MHz": 5.5}, "Zn1": {"Vzz_1e21_V_per_m2": 0.28, "asymmetry": 0.0, "isotope": "67Zn", "quadrupole_coupling_size_MHz": 0.84, "highest_NQR_line_MHz": 0.252}, "Zn2": {"Vzz_1e21_V_per_m2": 0.38, "asymmetry": 0.0, "isotope": "67Zn", "quadrupole_coupling_size_MHz": 1.12, "highest_NQR_line_MHz": 0.335}}}, "ground_state": {"method": "r²SCAN", "program": "dft", "energy_above_hull_meV_per_atom": 18, "magnetic_order": "ferrimagnetic"}, "notes_on_the_results": {"notes": ["At Ca, Zn1 and Zn2, a coarser mesh of k-points may change the gradient by up to a quarter, or by 0.04 × 10²¹ V/m² where it is small.", "The gradients are those of the magnetic state, whose order, uneven filling of the orbitals or slight distortion can give a site a gradient or an asymmetry that the structure's symmetry forbids. Where it makes a site's atoms differ, the largest is given. Vzz runs from +0.77 to +0.81 at La2 and from +0.35 to +0.38 at Zn2. An NQR line leaves out the hyperfine field of that order, which would split it.", "The remaining notes are on the crystal's structure and ground state.", "DFT often gives a metal weak moments that the real one lacks, so this one's may not be real."]}, "run_times": {"this_property": ["r²SCAN single point with electric field gradients (10 atoms, 1,350 k-points, spin-polarised): 9.9 min on 16 vCPUs (Intel Xeon).", "r²SCAN single point with electric field gradients on a coarser k-mesh as a check (10 atoms, 676 k-points, spin-polarised): 11 min on 4 vCPUs (Intel Xeon).", "Together these used 3.4 vCPU-hours."]}}